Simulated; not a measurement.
{"formula": "Ca2PdP2", "space_group": "C2/m", "property": "band gap", "method": {"name": "HSE06, without phonons or spin–orbit coupling", "program": "dft", "known_error": "In our tests HSE06 closed several narrow gaps, of up to 0.3 eV, and an optical one of 0.75 eV. A zero can also be false where the real crystal has a lower symmetry."}, "values": {"band_gap_eV": 0.0}, "structure": {"cell": {"a": 10.312, "b": 4.259, "c": 10.379, "beta": 116.26}, "sites": [["Ca", "4i", 0.097, 0, 0.4007], ["Ca", "4i", 0.2924, 0, 0.8578], ["Pd", "4i", 0.4394, 0, 0.186], ["P", "4i", 0.0301, 0, 0.9077], ["P", "4i", 0.3875, 0, 0.3964]], "relaxed_in": "r²SCAN", "starting_structure": "a calculated one from the Alexandria database"}, "ground_state": {"method": "r²SCAN", "program": "dft", "energy_above_hull_meV_per_atom": 62, "band_gap_eV": 0.0, "magnetic_order": "none"}, "notes_on_the_results": {"notes": ["The valence and conduction bands overlap, by at least 0.63 eV."]}, "run_times": {"this_property": ["HSE06 single point with band energies (10 atoms, 100 k-points, bands at 10 k-points): 28 s on 16 vCPUs (AMD EPYC)."]}}